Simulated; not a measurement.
{"formula": "TiFeRuGe", "space_group": "F-43m", "property": "lattice thermal conductivity", "of": {"temperature_K": 600}, "method": {"name": "the phonons' Boltzmann equation with three-phonon, four-phonon and isotope scattering, and wave-like tunnelling between branches, on forces from r²SCAN", "program": "The DFT code, phono3py 4.13 and FourPhonon 1.3, with our own scripts for the force constants", "known_error": "In our test of r²SCAN near 300 K on 44 crystals that are bonded in three dimensions, it lay typically 13% above single crystals' measured values and 50% above polycrystals', and one in ten was off by a factor of 2."}, "notes": ["Fe and Ru are ordered here on sites with like surroundings, over which a real sample may mix them at random. The conductivity is the ordered model's. Scattering by disorder is left out, so the disordered alloy's may be several times lower, above all where it mixes unlike masses.", "The conductivity is a mean over directions, for the perfect lattice as it is at 0 K, whether or not that survives to this temperature.", "The force constants were fitted to the forces in 84 randomly displaced supercells, with Born charges found by perturbation theory with r²SCAN.", "The strongest bonds set the cubic forces' share, which says little of a loosely held atom.", "The carriers' medians are weighted by the heat that each mode carries, and that of the free path needn't be the product of the other two. These medians follow whichever modes still carry the heat, so more scattering can raise them.", "Branches are counted from the lowest at each wavevector.", "The phonons' mesh has 3,375 wavevectors, and a listed mode's share of the heat is that of all its equivalent wavevectors together. The modes nearest Γ also stand for the longer waves that the mesh misses, so their shares, and those of the lowest frequencies, depend on the mesh.", "Tunnelling between branches is in the conductivity, and is left out of the shares of the heat and of the medians.", "The grains' walls are taken to scatter every phonon.", "Wavevectors q are in the reciprocal axes of the conventional cell.", "The remaining notes are on the crystal's structure and ground state.", "r²SCAN puts the magnetic metals Cr, Fe and Co too low in energy beside many of their compounds, so one that has been made can seem unstable, most of all where that element is among its competing phases.", "In an intermetallic compound, boride, carbide or silicide of a transition metal, the gap in r²SCAN can be too wide as well as too narrow."], "values": {"conductivity_W_per_m_K": 12, "isotopically_pure_conductivity_W_per_m_K": 12, "conductivity_in_100_nm_grains_W_per_m_K": 9.1, "frequency_below_which_heat_is_carried_in_100_nm_grains_cm-1": {"50%": 140, "90%": 251}, "percent_of_heat_by_the_lowest_three_branches_in_100_nm_grains": 69, "lattice_thermal_diffusivity_mm2_per_s": 3.7, "isochoric_heat_capacity_MJ_per_m3_K": 3.13, "heat_carriers": {"median_free_path_nm": 16, "median_speed_km_per_s": 3.1, "median_lifetime_ps": 5.4, "percent_of_heat_capacity_that_carries_half_the_heat": 3.9}, "frequency_below_which_heat_is_carried_cm-1": {"50%": 128, "90%": 245}, "percent_of_heat_by_frequency_cm-1": {"0 to 50": 13, "50 to 100": 19, "100 to 150": 31, "150 to 200": 13, "200 to 250": 15, "250 to 300": 5, "over 300": 4}, "percent_of_heat_by_branch": {"1": 22, "2": 23, "3": 29, "4": 3, "5": 3, "6": 4, "7 to 12": 16}, "modes_that_carry_the_most_heat": [{"branch": 3, "at": "q = (1/15, 1/15, 1/15)", "equivalent_wavevectors": 8, "frequency_cm-1": 44, "speed_km_per_s": 6.6, "lifetime_ps": 24, "percent_of_heat": 3.1}, {"branch": 3, "at": "q = (1/5, 1/15, 1/15)", "equivalent_wavevectors": 24, "frequency_cm-1": 83, "speed_km_per_s": 6.3, "lifetime_ps": 10.0, "percent_of_heat": 2.6}, {"branch": 1, "at": "q = (1/15, 1/15, 1/15)", "equivalent_wavevectors": 8, "frequency_cm-1": 25, "speed_km_per_s": 3.8, "lifetime_ps": 45, "percent_of_heat": 1.9}, {"branch": 2, "at": "q = (1/15, 1/15, 1/15)", "equivalent_wavevectors": 8, "frequency_cm-1": 25, "speed_km_per_s": 3.8, "lifetime_ps": 45, "percent_of_heat": 1.9}, {"branch": 3, "at": "q = (2/15, 0, 0)", "equivalent_wavevectors": 6, "frequency_cm-1": 51, "speed_km_per_s": 6.6, "lifetime_ps": 20, "percent_of_heat": 1.8}, {"branch": 3, "at": "q = (1/3, 1/5, 1/15)", "equivalent_wavevectors": 48, "frequency_cm-1": 140, "speed_km_per_s": 5.2, "lifetime_ps": 5.5, "percent_of_heat": 1.7}, {"branch": 3, "at": "q = (4/15, 2/15, 0)", "equivalent_wavevectors": 24, "frequency_cm-1": 109, "speed_km_per_s": 5.9, "lifetime_ps": 8.2, "percent_of_heat": 1.6}, {"branch": 3, "at": "q = (1/3, 1/15, 1/15)", "equivalent_wavevectors": 24, "frequency_cm-1": 125, "speed_km_per_s": 5.6, "lifetime_ps": 8.8, "percent_of_heat": 1.6}], "heat_capacity_weighted_anharmonic_linewidth_percent_of_frequency": 0.58, "cubic_forces_at_classical_thermal_displacements_percent_of_harmonic": 15, "four_phonon_percent_of_heat_carrying_phonons_scattering": 14, "tunnelling_percent_of_conductivity": 1}, "structure": {"cell": {"a": 5.907}, "sites": [["Ti", "4a", 0, 0, 0], ["Fe", "4c", 0.25, 0.25, 0.25], ["Ru", "4d", 0.75, 0.75, 0.75], ["Ge", "4b", 0.5, 0.5, 0.5]], "relaxed_in": "r²SCAN", "starting_structure": "a calculated one from the Open Quantum Materials Database"}, "ground_state": {"method": "r²SCAN", "program": "dft", "energy_above_hull_meV_per_atom": 84, "magnetic_order": "none"}, "notes_on_the_results": {"notes": ["The conductivity would be 22% higher without four-phonon scattering, and 1% lower in the relaxation-time approximation.", "Our own correction for the longest sound waves, which phono3py's mesh samples poorly, gives 6% of the conductivity.", "By the fitted force constants, the lowest optical mode at Γ is 223 cm⁻¹, with 73% of its kinetic energy on Ge and 15% on Ru; and the lowest mode of the waves that double the cell, at L, is 143 cm⁻¹, moving the atoms mostly across the wavevector, with 52% of its kinetic energy on Ru, 36% on Ge and 12% on Ti. A mode can be low because its atoms are heavy, so these shares needn't show which atom is held most loosely.", "A separate calculation of its harmonic spectrum, by frozen waves, found no imaginary mode at its own wavevectors."]}, "run_times": {"this_property": ["Drawing of randomly displaced supercells: 1 s on 4 vCPUs (AMD EPYC).", "r²SCAN single point, 88 runs: from 11 s (16 atoms, 96 k-points) to 53 s (32 atoms, 120 k-points) on 16 vCPUs (AMD EPYC), summing to 28 min.", "r²SCAN DFPT permittivity and Born charges with their ground state (4 atoms, 9×9×9 k-mesh, 14×14×14 k-mesh for the density and further k-points of its own for the field's response): 66 s on 4 vCPUs (Intel Xeon).", "phono3py and FourPhonon, phonon Boltzmann transport with three-phonon scattering and randomly sampled four-phonon processes, after a fit of force constants to given forces (4 atoms, 3,375 three-phonon q-points): 2.0 min on 16 vCPUs (Intel Xeon).", "Together these used 8.1 vCPU-hours."]}}